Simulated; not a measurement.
{"formula": "PbSO4", "space_group": "Pnma", "property": "spin–orbit splittings at the band edges", "method": {"name": "r²SCAN with spin–orbit coupling", "program": "dft", "known_error": "In our tests on 11 semiconductors with no atom heavier than tellurium, r²SCAN's split-off energies were typically 5% under the measured ones (in Carrier and Wei, arXiv:cond-mat/0403409), while its gaps are usually too narrow, and its spin splittings have had only one test against measurement (Sakano et al., arXiv:1205.3005)."}, "notes": ["The bands, and so the gap, were made self-consistent with spin–orbit coupling, with no atom moved.", "The crystal has an inversion, which with time reversal keeps every level twofold, so no band's spins are split.", "Coordinates of k are in the reciprocal axes of the conventional cell.", "The remaining notes are on the crystal's structure and ground state.", "The gap in r²SCAN is typically 20 to 30% too narrow, by our tests.", "With spin–orbit coupling a gap in r²SCAN is usually too narrow, so it needn't be nearer the real one than the gap without."], "structure": {"cell": {"a": 8.456, "b": 5.417, "c": 6.983}, "sites": [["Pb", "4c", 0.1914, 0.25, 0.1696], ["S", "4c", 0.065, 0.25, 0.6822], ["O", "4c", 0.1957, 0.25, 0.5408], ["O", "4c", 0.4087, 0.25, 0.9081], ["O", "8d", 0.0815, 0.0264, 0.806]], "relaxed_in": "r²SCAN", "starting_structure": "a measured one from the Crystallography Open Database"}, "values": {"r²SCAN_gap_without_the_coupling_eV": 4.69, "r²SCAN_gap_with_the_coupling_eV": 4.14, "valence_top_at": "near k = (0, 0.25, 0)", "conduction_bottom_at": "zone-boundary point k = (0, 0.5, 0.5)", "valence_spin_splitting_meV": 0, "valence_spin_splitting_coefficient_α_eV_Å": 0, "conduction_spin_splitting_meV": 0, "conduction_spin_splitting_coefficient_α_eV_Å": 0}, "ground_state": {"method": "r²SCAN", "program": "dft", "energy_above_hull_meV_per_atom": 0, "magnetic_order": "none"}, "notes_on_the_results": {"notes": ["Without the coupling, neither edge is a threefold level that lies clear of the other bands, so no split-off energy is given."]}, "run_times": {"this_property": ["r²SCAN+SOC single point with band energies (24 atoms, 36 k-points, with a search for the band edges over many further k-points): 16 s on 16 vCPUs (AMD EPYC)."]}}